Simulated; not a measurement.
{"material": "amorphous Ge₃₅Te₃₆Se₂₉", "family": "infrared chalcogenide glasses", "design": {"base": "Ge", "second": "Te", "second_percent": 36, "third": "Se", "third_percent": 29, "fourth": null, "fourth_percent": 0}, "nominal_atomic_percent": {"Ge": 35.0, "Se": 29.0, "Te": 36.0}, "method": "One cell of this glass, which learned potentials quenched from the melt and DFT then relaxed. One cell's values scatter about the glass's. The melts were cooled under a load, which was chosen to bring six trial glasses near their measured densities. So fast a quench leaves more disorder than a real glass has, and the composition may really crystallise or unmix. VASP then calculated the cells in r²SCAN+rVV10 at one k-point, without spin. A cell counts as relaxed if no force is over 0.15 eV/Å. A learned potential proposes how the ions follow a strain or a field, and directions in which it slides are pinned. That can leave one cell's modulus a fifth too high. The moduli are Voigt's averages, an upper bound. Neighbours are counted within 0.4 Å of the sum of their covalent radii but not across four-membered rings, and their means are over the atoms. The mean bond length averages each kind of bond's median. The formation energy is from the elements' crystals and molecules, whose runs had their own cutoff and k-meshes, with no correction. The electrons' responses are plain r²SCAN's. The spectrum is of independent electrons on a finer mesh, with the empty bands raised by HSE06's shift. Tauc's line is fitted where α is 100,000 to 400,000 per cm. The index is at 1550 nm, from that spectrum alone. The index leaves out the defects' absorption, below the Tauc gap or under 0.25 eV in r²SCAN. A nearly gapless cell's index can be a fifth from the others'.", "check_against_measurements": {"summary": "Against measurements on chalcogenide films and glasses, this method's mean error, and its root-mean-square error in a change, were: density 3% low and 4% (32 cases, and 1 with no value); Young's modulus 14% low and 20% (32 cases); index 7% high and 11% (18 cases); dielectric constant κ 4% high and 24% (8 cases, and 2 with no value); Tauc gap 22% low and 29% (27 cases). Over amorphous materials of all sorts, they were 1% high and 2% for 50 bond lengths, and 1% high and 13% for 53 coordination numbers. Between like materials the Tauc gap did no better than predicting no change. There were too few cases to judge dielectric constant κ. No formation energy or thermal conductivity was compared.", "properties": {"density": {"bar": "met", "least_change_taken_as_resolved": "10%"}, "Young's modulus": {"bar": "missed, with an error in a change of 20%, against a bar of 13% and 44% for predicting no change", "least_change_taken_as_resolved": "22%"}, "refractive index": {"bar": "missed, with an error in a change of 11%, against a bar of 3.5% and 22% for predicting no change", "least_change_taken_as_resolved": "13%"}, "mean bond length": {"bar": "missed, with an error in a change of 2.7% among films, against a bar of 2% and 22% for predicting no change", "least_change_taken_as_resolved": "4%"}, "mean coordination number": {"bar": "missed, with an error in a change of 13% (15% among films), against a bar of 10% and 69% for predicting no change", "least_change_taken_as_resolved": "17%"}}, "failed": {"Tauc gap, between like materials": "an error in a change of 29%, against a bar of 9% and 24% for predicting no change"}}, "atoms_in_the_cell": {"Ge": 35, "Se": 29, "Te": 36}, "density_g_per_cm3": 4.919, "youngs_modulus_gpa": 20.338, "mean_coordination": 2.68, "mean_bond_length_angstrom": 2.534, "formation_energy_ev_per_atom": -0.064, "static_dielectric_constant": 15.592, "refractive_index": 3.366, "tauc_gap_ev": 0.774, "bulk_modulus_gpa": 14.181, "shear_modulus_gpa": 8.064, "electronic_dielectric_constant": 9.977, "hse06_gap_between_levels_at_gamma_ev": 1.085, "failures": [], "structure_from_the_learned_potential": {"cubic_cell_side_angstrom": 14.731, "positions_angstrom": {"Ge": [[14.27, 5.966, 4.322], [13.996, 12.753, 12.868], [10.669, 11.743, 12.118], [7.911, 1.722, 4.237], [0.402, 8.653, 5.924], [2.875, 2.419, 5.125], [14.068, 2.495, 3.532], [10.562, 0.045, 3.661], [5.209, 7.963, 0.412], [1.264, 8.148, 11.076], [11.793, 2.715, 11.273], [9.644, 12.168, 5.708], [2.972, 13.406, 4.573], [1.584, 5.238, 3.07], [8.31, 7.566, 1.623], [9.257, 0.591, 7.329], [9.378, 4.444, 13.28], [13.289, 5.544, 12.689], [13.275, 9.303, 13.119], [9.309, 7.062, 10.963], [2.912, 0.206, 12.522], [6.924, 10.921, 0.143], [9.523, 8.054, 5.001], [6.822, 9.429, 9.673], [3.9, 1.478, 10.674], [0.227, 1.711, 10.419], [6.99, 3.857, 1.388], [1.124, 7.162, 14.525], [11.726, 0.321, 10.806], [5.34, 2.51, 13.886], [5.262, 11.525, 11.381], [10.31, 4.638, 6.319], [5.001, 0.12, 7.339], [12.037, 10.241, 6.478], [13.853, 13.243, 4.936]], "Se": [[6.35, 3.452, 3.568], [4.695, 10.412, 0.606], [1.597, 9.13, 13.258], [11.261, 0.455, 6.068], [7.516, 1.971, 0.0], [13.642, 3.696, 10.138], [12.978, 11.156, 11.249], [4.592, 2.433, 6.777], [2.203, 2.289, 9.221], [6.247, 7.547, 2.672], [8.962, 5.234, 1.131], [14.212, 10.333, 7.357], [10.809, 11.681, 7.835], [4.988, 4.555, 0.311], [10.284, 8.313, 2.719], [9.903, 2.286, 2.903], [5.604, 0.213, 9.645], [5.388, 9.134, 11.585], [4.084, 0.608, 14.518], [9.767, 3.53, 10.288], [6.103, 11.639, 9.137], [7.977, 8.769, 14.272], [7.147, 6.199, 11.546], [3.388, 4.663, 4.475], [10.579, 6.64, 12.906], [3.248, 0.778, 3.433], [11.376, 7.931, 6.478], [5.035, 3.3, 11.672], [8.514, 5.908, 5.184]], "Te": [[2.779, 13.499, 7.159], [7.922, 9.983, 5.567], [11.657, 14.128, 13.241], [0.403, 2.243, 5.932], [9.374, 9.545, 10.376], [2.909, 9.314, 5.604], [7.038, 7.649, 7.687], [0.166, 6.218, 6.832], [0.971, 3.208, 1.589], [2.624, 7.405, 1.89], [13.161, 0.156, 2.733], [2.774, 12.443, 11.818], [10.534, 5.642, 9.075], [12.245, 4.391, 3.66], [8.239, 2.943, 6.835], [13.961, 8.449, 3.61], [9.408, 14.475, 9.823], [3.675, 8.387, 8.078], [13.758, 14.407, 9.332], [2.817, 6.081, 10.888], [7.316, 13.766, 6.372], [13.384, 6.96, 0.393], [6.349, 5.401, 9.256], [7.13, 12.571, 12.876], [6.337, 13.942, 2.34], [5.207, 12.132, 4.118], [2.044, 10.07, 9.536], [1.103, 11.953, 3.539], [1.534, 4.984, 13.103], [11.891, 11.403, 4.102], [13.539, 7.554, 10.709], [11.782, 3.122, 13.833], [8.456, 12.257, 1.841], [13.425, 11.389, 0.477], [10.915, 10.387, 14.516], [0.603, 1.308, 12.964]]}}, "structure_relaxed_by_dft": {"cubic_cell_side_angstrom": 14.709, "positions_angstrom": {"Ge": [[14.3, 5.982, 4.327], [13.925, 12.667, 12.629], [10.55, 11.73, 12.085], [8.189, 1.732, 4.267], [0.487, 8.717, 5.893], [2.873, 2.439, 5.118], [14.051, 2.504, 3.451], [10.435, 0.14, 3.64], [5.15, 7.927, 0.342], [1.315, 8.118, 11.051], [11.702, 2.683, 11.263], [9.539, 12.147, 5.657], [2.892, 13.339, 4.656], [1.641, 5.267, 3.059], [8.28, 7.556, 1.595], [9.22, 0.586, 7.29], [9.291, 4.491, 13.335], [13.265, 5.479, 12.69], [13.129, 9.258, 13.084], [9.334, 7.03, 10.959], [2.892, 0.193, 12.576], [6.903, 10.893, 0.141], [9.548, 8.013, 4.964], [6.85, 9.457, 9.658], [3.869, 1.488, 10.745], [0.203, 1.657, 10.478], [7.077, 3.788, 1.458], [1.101, 7.187, 14.52], [11.656, 0.288, 10.763], [5.396, 2.512, 13.902], [5.246, 11.557, 11.364], [10.318, 4.572, 6.317], [4.897, 0.123, 7.344], [12.041, 10.271, 6.446], [13.747, 13.294, 4.922]], "Se": [[6.409, 3.249, 3.599], [4.67, 10.409, 0.581], [1.543, 9.146, 13.232], [11.25, 0.51, 6.037], [7.568, 1.928, 0.026], [13.612, 3.654, 10.201], [12.799, 10.993, 11.154], [4.509, 2.46, 6.834], [2.17, 2.299, 9.297], [6.218, 7.462, 2.637], [9.028, 5.222, 1.196], [14.226, 10.396, 7.32], [10.755, 11.709, 7.769], [5.089, 4.547, 0.392], [10.265, 8.317, 2.679], [10.064, 2.43, 2.781], [5.55, 0.249, 9.635], [5.424, 9.157, 11.571], [4.175, 0.578, 14.512], [9.731, 3.49, 10.162], [6.108, 11.657, 9.12], [7.947, 8.719, 14.212], [7.137, 6.228, 11.523], [3.501, 4.618, 4.365], [10.586, 6.652, 12.927], [3.231, 0.717, 3.491], [11.395, 7.944, 6.46], [5.149, 3.273, 11.671], [8.546, 5.875, 5.16]], "Te": [[2.619, 13.53, 7.22], [7.885, 9.921, 5.479], [11.651, 14.084, 13.205], [0.373, 2.348, 5.872], [9.423, 9.511, 10.309], [3.015, 9.359, 5.559], [7.137, 7.654, 7.704], [0.312, 6.281, 6.814], [1.026, 3.235, 1.543], [2.643, 7.466, 1.886], [13.099, 0.17, 2.682], [2.731, 12.425, 11.779], [10.535, 5.641, 9.044], [12.262, 4.423, 3.63], [8.204, 2.967, 6.881], [13.994, 8.481, 3.596], [9.353, 14.375, 9.754], [3.673, 8.341, 8.031], [13.721, 14.351, 9.321], [2.986, 6.125, 11.016], [7.215, 13.812, 6.29], [13.348, 6.919, 0.439], [6.265, 5.471, 9.247], [7.107, 12.594, 12.886], [6.233, 13.784, 2.463], [5.061, 11.929, 4.228], [2.108, 10.059, 9.517], [1.019, 11.973, 3.525], [1.532, 5.011, 13.089], [11.785, 11.428, 4.064], [13.599, 7.421, 10.657], [11.593, 3.034, 13.836], [8.399, 12.223, 1.867], [13.426, 11.353, 0.367], [10.859, 10.389, 14.53], [0.553, 1.244, 13.023]]}}, "run_times": ["melt and quench on a learned NEP in LAMMPS, and an anneal on PET-MAD-S 1.6, 6 runs (100 atoms): 683 to 1,253 s each on 4 vCPUs (AMD EPYC, Intel Xeon).", "r²SCAN+rVV10 relaxation in VASP, 6 runs (100 atoms): 348 to 1,415 s each on 16 vCPUs (AMD EPYC, Intel Xeon).", "r²SCAN response to a field in VASP, 3 runs (100 atoms): 1,481 to 2,305 s each on 16 vCPUs (AMD EPYC, Intel Xeon).", "r²SCAN+rVV10 force constants in VASP, 3 runs (100 atoms): 511 to 650 s each on 16 vCPUs (AMD EPYC).", "r²SCAN+rVV10 elastic constants in VASP, 6 runs (100 atoms): 825 to 995 s each on 16 vCPUs (AMD EPYC, Intel Xeon).", "HSE06 levels in VASP, 4 runs (100 atoms): 166 to 226 s each on 16 vCPUs (AMD EPYC, Intel Xeon).", "r²SCAN optical spectrum in VASP, 4 runs (100 atoms): 501 to 666 s each on 16 vCPUs (AMD EPYC, Intel Xeon).", "r²SCAN response to a field in VASP, with no result: 152 s on 16 vCPUs (AMD EPYC)."]}